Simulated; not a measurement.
{"formula": "UHTe2", "space_group": "R3m", "property": "band gap", "method": {"name": "HSE06, without phonons or spin–orbit coupling", "program": "dft", "known_error": "We have no test on such magnets, and in our tests on four magnetic dioxides of actinides HSE06 missed the measured gap by 0.3 eV on average."}, "notes": ["Whether the gap is direct is judged in the zone of the magnetic cell, which is 4 times as large as the crystal's primitive cell and folds its bands.", "Spin–orbit coupling, which is left out, splits the 5f bands of uranium, and may change this gap markedly.", "HSE06 with spin–orbit coupling isn't set up here for magnets.", "The remaining notes are on the crystal's structure and ground state.", "A partly filled 5f shell has several states in r²SCAN, and a calculation can end in one that is up to 0.1 eV per atom above the lowest, with another gap and another ranking of the magnetic orders.", "The ground state's moments on uranium are the spins alone, without the orbital moments that spin–orbit coupling brings. The real moments on uranium, and their order, may be quite different, or they may vanish.", "r²SCAN puts the filled 5f levels of uranium too high and the empty ones too low, so the real gap may be much wider than r²SCAN's.", "The ground state's two gaps alone don't show whether spin–orbit coupling has inverted the bands.", "r²SCAN+rVV10 can choose the wrong magnetic order, or give one to a crystal that really has none."], "caution": "The crystal's structure or ground state is in some doubt; see the notes after the results.", "values": {"band_gap_eV": 0.86, "gap_type": "indirect, but nearly direct", "least_direct_gap_eV": 0.87, "band_gap_with_spin_orbit_eV": null}, "structure": {"cell": {"a": 3.928, "c": 22.121}, "sites": [["U", "3a", 0, 0, 0], ["H", "3a", 0, 0, 0.3332], ["Te", "3a", 0, 0, 0.5742], ["Te", "3a", 0, 0, 0.7587]], "relaxed_in": "r²SCAN+rVV10", "starting_structure": "a calculated one from the Alexandria database"}, "ground_state": {"method": "r²SCAN+rVV10", "program": "dft", "energy_above_hull_meV_per_atom": 94, "band_gap_eV": 0.2, "band_gap_with_spin_orbit_eV": 0.12, "magnetic_order": "antiferromagnetic"}, "notes_on_the_results": {"notes": ["The remaining notes are on the crystal's structure and ground state.", "The crystal's relaxation began in space group Cm with 4 atoms in the primitive cell, and ended within 0.03 Å of the higher symmetry of space group R3m.", "In its magnetic order, a distortion strains the crystal by up to 0.2% and shifts atoms by up to 0.02 Å, which is averaged out in the structure that is given."]}, "run_times": {"this_property": ["HSE06 single point with band energies, 3 runs (16 atoms, 3×3×3 k-mesh, spin-polarised): from 15 min (bands at 7 k-points) to 38 min (bands at 9 k-points) on 16 vCPUs, summing to 88 min.", "PBEsol+U single point, 2 runs (16 atoms, 6 k-points, spin-polarised): 36 s to 4.0 min each on 4 vCPUs (Intel Xeon).", "PBEsol+U search for the lowest filling of the orbitals (16 atoms, 6 k-points, spin-polarised, light settings): 8.5 min on 4 vCPUs (Intel Xeon).", "Together these used 24 vCPU-hours."]}}